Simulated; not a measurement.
{"material": "amorphous SiO₂/largely crystalline HfO₂ with an oxide layer of Pb", "family": "dipole layers between amorphous silica and largely crystalline hafnia", "design": {"dopant": "Pb", "codopant": null, "share": 50}, "added_cations_1e14_per_cm2": {"Pb": 7.26}, "method": "Learned potentials made this structure. NEP89 quenched the two films, and PET-MAD relaxed them, and then, with every mass set to 25 u, melted the middle of the stack at 5000 K, held it at 3200 K for 4.5 ps, cooled it to 1400 K in 9 ps and then to 100 K, and relaxed it. r²SCAN at 500 eV (PAW, Γ point, dipole correction) then relaxed it for up to 12 steps, towards 0.12 eV/Å. Atoms tagged 0 stayed where the potentials put them, and those tagged 2 moved as one body. The undoped stacks' and crystalline oxides' values were calculated beforehand in the DFT code, with the same PAW files. A threshold shift is the vacuum step of a blank, which is the same stack with a layer of HfO₂, less this stack's.", "check_against_measurements": "This method missed its check: for six elements, differences between mean shifts were 0.32 V off, where 0.25 was allowed and predicting no change gives 0.44. That supports a large change's direction, and not its size. The other quantities are unchecked. No measured shift was compared for Pb.", "limits": "There is no silicon channel, gate metal or fixed charge, and the layer was put at the interface by hand. The potentials have no explicit long-range electrostatics. PET-MAD's energies favour large dipoles more than r²SCAN's do, so it probably exaggerates differences between layers. The slab's free faces can set its gap. The melt's height is fixed by an assumed volume for each oxide, which the added thickness mostly repeats.", "note": "This is one small glass. Its step scatters from glass to glass by 0.6 to 1.2 V, depending on the layer, so only the mean of many is a prediction. A state's shares are as the DFT code divides it among the atoms, and another division would give other shares.", "zero_of_the_shifts": "The blank only adds HfO₂ to HfO₂, which should shift nothing, yet its vacuum step lies 0.26 ± 0.05 V from that of the stack with no layer, for an unknown cause. So the zero of these shifts is unsure by about that much, and those from the blank were mostly more negative than the measured ones.", "threshold_shift_of_all_cells_V": {"mean": -0.876, "standard_error": 0.071, "cells": 128, "mean_from_the_stack_with_no_layer": -0.611}, "r2SCAN": {"vacuum_step_hafnia_less_silica_eV": -0.154, "slab_gap_eV": 2.788, "highest_filled_state_shares": {"O": 0.78, "Si": 0.02, "Hf": 0.04, "Pb": 0.17}, "lowest_empty_state_shares": {"O": 0.33, "Si": 0.0, "Hf": 0.03, "Pb": 0.64}, "threshold_shift_V": -0.73, "largest_force_left_eV_per_angstrom": 0.329, "dopants": {"Pb": {"effective_coordination_number": 3.16, "oxygen_bond_angstrom": 2.312, "share_of_its_oxygens_on_Si": 0.13, "share_of_its_oxygens_on_Hf": 0.87}}, "Si_O_Si_bridges": 46, "oxygens_on_one_Si": 4, "O_O_bonds": 0}, "structure_from_the_learned_potentials": {"cell_angstrom": [10.5, 10.5, 30.0], "elements": "O Si O O O O Si O O O Si O O Si O O Si Si Si O O Si O O O Si Si O Si O O O Si O O Si Si O O Si O Si O Si O O O O Si Si O O Si O O Si O O Si O O O O O O O Si O O O Si O O O Hf O O O O O Hf O O Hf O O Hf O O O Hf O O O Hf O O O Hf O Hf O O O O O O O O O O O Hf O O Hf Hf Hf O O Hf O O Hf Hf Hf Hf Hf Hf Hf O O O Hf Hf Hf O O O O O O Hf O O Pb Pb O Pb Pb O O O O Pb Pb Pb Pb O O", "tags": "0100100010110011011101001011001101001001100010000001001000010111011011111122122211121122122121122121112221121222221121222221212221111111211112121111111111111111", "positions_angstrom": [[7.891, 5.193, 6.526], [9.225, 1.884, 10.734], [6.822, 0.282, 8.256], [1.609, 0.13, 8.206], [2.257, 0.848, 10.208], [0.536, 1.276, 6.085], [8.693, 3.921, 7.19], [8.406, 7.182, 8.227], [3.129, 9.708, 11.906], [0.491, 7.145, 8.12], [8.777, 4.708, 10.278], [7.787, 1.787, 10.051], [2.058, 3.404, 5.576], [9.74, 7.282, 9.166], [9.657, 6.098, 10.328], [6.88, 9.004, 10.343], [4.563, 2.6, 8.465], [3.218, 9.948, 10.303], [1.985, 2.79, 13.205], [4.838, 4.831, 11.644], [5.439, 8.671, 7.959], [9.756, 9.423, 11.494], [3.94, 5.146, 5.437], [1.858, 6.798, 5.847], [2.871, 5.601, 10.138], [4.308, 0.776, 6.136], [5.925, 5.864, 11.016], [1.295, 0.86, 18.63], [6.03, 9.64, 9.11], [7.02, 7.79, 6.053], [6.225, 9.287, 13.126], [3.142, 2.778, 14.305], [7.302, 1.797, 8.522], [9.883, 8.704, 10.012], [4.41, 7.724, 5.692], [0.564, 7.515, 6.523], [6.952, 8.541, 11.911], [9.622, 7.086, 5.895], [4.414, 2.258, 5.387], [3.499, 4.255, 10.861], [9.388, 0.527, 11.605], [1.221, 1.483, 9.009], [6.127, 2.892, 8.562], [3.434, 6.524, 6.173], [5.194, 7.206, 15.197], [3.928, 3.719, 7.51], [5.436, 10.142, 5.779], [4.317, 1.161, 7.728], [8.194, 6.815, 6.647], [3.628, 3.622, 5.921], [8.135, 2.38, 7.238], [0.591, 3.481, 13.632], [0.884, 2.815, 6.505], [3.536, 6.479, 7.783], [10.254, 1.69, 9.52], [1.424, 10.497, 6.584], [8.848, 4.271, 8.751], [2.868, 0.084, 5.848], [5.616, 8.594, 6.342], [7.243, 5.023, 10.628], [0.703, 9.109, 6.266], [6.469, 6.979, 12.069], [2.428, 3.636, 11.867], [4.75, 10.303, 9.892], [10.112, 3.799, 6.417], [3.928, 3.011, 9.898], [3.601, 6.858, 9.349], [1.507, 2.741, 8.022], [5.172, 6.691, 9.837], [8.569, 8.584, 12.247], [1.915, 10.135, 12.916], [3.018, 8.374, 9.688], [2.345, 9.594, 14.371], [4.507, 1.273, 18.67], [10.079, 0.641, 23.083], [8.332, 10.024, 22.796], [9.753, 0.577, 21.043], [6.58, 9.702, 24.608], [8.33, 7.301, 22.604], [8.327, 2.051, 22.597], [4.301, 7.775, 17.257], [0.802, 2.275, 16.258], [6.731, 3.278, 19.942], [4.828, 8.555, 24.185], [9.185, 3.56, 17.155], [3.272, 3.416, 20.524], [1.328, 8.557, 24.189], [1.328, 4.778, 22.799], [1.371, 4.205, 18.575], [4.828, 10.025, 22.794], [8.328, 3.302, 24.183], [2.817, 6.819, 16.122], [8.329, 4.776, 22.797], [5.938, 9.019, 16.793], [3.211, 10.264, 19.135], [3.08, 2.01, 24.553], [3.083, 7.261, 24.561], [5.428, 6.287, 18.363], [6.579, 5.89, 23.088], [2.898, 6.759, 18.688], [10.371, 10.084, 19.484], [9.885, 8.355, 20.532], [4.826, 4.777, 22.798], [6.575, 7.262, 24.556], [6.578, 2.01, 24.551], [2.802, 6.02, 21.003], [10.19, 3.082, 20.231], [4.825, 7.302, 22.601], [1.674, 9.15, 19.92], [4.826, 2.051, 22.597], [10.075, 2.009, 24.556], [1.328, 10.026, 22.796], [3.078, 0.641, 23.082], [1.325, 7.304, 22.607], [0.303, 7.024, 18.31], [8.291, 2.052, 20.509], [8.33, 8.554, 24.187], [1.539, 5.886, 17.396], [3.077, 9.703, 24.609], [1.325, 2.053, 22.599], [4.827, 3.302, 24.183], [10.08, 9.701, 24.612], [10.076, 7.259, 24.565], [6.731, 8.642, 14.998], [10.078, 5.892, 23.091], [1.397, 4.037, 20.717], [1.327, 3.304, 24.185], [6.58, 0.639, 23.081], [3.077, 5.892, 23.09], [0.1, 2.545, 18.188], [9.046, 1.318, 18.758], [3.412, 0.684, 20.964], [6.669, 0.861, 20.933], [4.535, 6.789, 20.154], [10.103, 3.692, 15.363], [4.785, 2.14, 20.427], [6.578, 4.45, 24.611], [6.414, 6.202, 20.901], [8.165, 9.95, 15.49], [4.538, 8.64, 19.519], [8.059, 7.116, 15.146], [10.078, 4.449, 24.613], [1.074, 7.251, 20.251], [3.076, 4.45, 24.613], [0.373, 5.481, 15.689], [7.706, 8.513, 20.744], [2.856, 1.215, 15.909], [8.481, 4.461, 14.342], [3.239, 7.348, 14.039], [9.886, 8.672, 16.265], [0.608, 9.264, 12.359], [0.03, 5.649, 20.934], [9.013, 9.37, 18.11], [9.339, 3.462, 11.209], [9.667, 6.23, 13.651], [7.235, 0.362, 17.404], [7.422, 5.248, 19.149], [6.781, 5.248, 15.59], [1.579, 1.212, 12.882], [3.184, 9.389, 17.304]]}, "structure_after_r2SCAN": {"cell_angstrom": [10.5, 10.5, 30.0], "elements": "O Si O O O O Si O O O Si O O Si O O Si Si Si O O Si O O O Si Si O Si O O O Si O O Si Si O O Si O Si O Si O O O O Si Si O O Si O O Si O O Si O O O O O O O Si O O O Si O O O Hf O O O O O Hf O O Hf O O Hf O O O Hf O O O Hf O O O Hf O Hf O O O O O O O O O O O Hf O O Hf Hf Hf O O Hf O O Hf Hf Hf Hf Hf Hf Hf O O O Hf Hf Hf O O O O O O Hf O O Pb Pb O Pb Pb O O O O Pb Pb Pb Pb O O", "tags": "0100100010110011011101001011001101001001100010000001001000010111011011111122122211121122122121122121112221121222221121222221212221111111211112121111111111111111", "positions_angstrom": [[7.891, 5.193, 6.526], [9.225, 1.92, 10.734], [6.822, 0.282, 8.256], [1.609, 0.13, 8.206], [2.247, 0.844, 10.21], [0.536, 1.276, 6.085], [8.693, 3.921, 7.19], [8.406, 7.182, 8.227], [3.158, 9.688, 11.905], [0.491, 7.145, 8.12], [8.775, 4.734, 10.282], [7.796, 1.8, 10.038], [2.058, 3.404, 5.576], [9.74, 7.282, 9.166], [9.676, 6.109, 10.319], [6.869, 9.02, 10.35], [4.563, 2.6, 8.465], [3.216, 9.94, 10.31], [2.031, 2.768, 13.272], [4.853, 4.82, 11.635], [5.439, 8.671, 7.959], [9.751, 9.468, 11.445], [3.94, 5.146, 5.437], [1.858, 6.798, 5.847], [2.867, 5.579, 10.144], [4.308, 0.776, 6.136], [5.918, 5.89, 11.036], [0.803, 1.618, 18.9], [6.03, 9.64, 9.11], [7.02, 7.79, 6.053], [6.246, 9.374, 13.126], [3.159, 2.897, 14.385], [7.302, 1.797, 8.522], [9.857, 8.73, 9.968], [4.41, 7.724, 5.692], [0.564, 7.515, 6.523], [6.934, 8.577, 11.931], [9.622, 7.086, 5.895], [4.414, 2.258, 5.387], [3.5, 4.24, 10.89], [9.379, 0.562, 11.596], [1.221, 1.483, 9.009], [6.127, 2.892, 8.562], [3.434, 6.524, 6.173], [4.941, 7.792, 15.383], [3.928, 3.719, 7.51], [5.436, 10.142, 5.779], [4.317, 1.161, 7.728], [8.194, 6.815, 6.647], [3.628, 3.622, 5.921], [8.135, 2.38, 7.238], [0.609, 3.409, 13.713], [0.884, 2.815, 6.505], [3.536, 6.479, 7.783], [10.259, 1.72, 9.52], [1.424, 10.497, 6.584], [8.848, 4.271, 8.751], [2.868, 0.084, 5.848], [5.616, 8.594, 6.342], [7.243, 5.077, 10.607], [0.703, 9.109, 6.266], [6.446, 7.02, 12.082], [2.45, 3.596, 11.906], [4.738, 10.302, 9.873], [10.112, 3.799, 6.417], [3.918, 3.01, 9.893], [3.588, 6.845, 9.36], [1.507, 2.741, 8.022], [5.158, 6.697, 9.845], [8.568, 8.631, 12.214], [1.948, 10.082, 12.935], [3.004, 8.366, 9.677], [2.261, 9.382, 14.334], [3.959, 2.046, 18.876], [9.553, 1.437, 23.287], [7.806, 10.821, 23.0], [9.205, 1.317, 21.23], [6.054, 10.499, 24.812], [7.804, 8.097, 22.808], [7.801, 2.848, 22.801], [4.062, 8.454, 17.321], [0.792, 2.998, 16.612], [6.2, 4.059, 20.158], [4.303, 9.351, 24.389], [8.916, 4.062, 16.94], [2.766, 4.182, 20.766], [0.802, 9.353, 24.393], [0.802, 5.574, 23.003], [0.918, 4.928, 18.829], [4.302, 10.822, 22.998], [7.802, 4.098, 24.387], [2.655, 7.311, 16.35], [7.803, 5.572, 23.001], [5.753, 9.621, 16.868], [2.787, 10.931, 19.426], [2.554, 2.806, 24.756], [2.557, 8.057, 24.765], [5.038, 7.15, 18.627], [6.053, 6.686, 23.292], [2.526, 7.513, 18.886], [9.883, 10.85, 19.669], [9.346, 9.07, 20.599], [4.3, 5.574, 23.001], [6.05, 8.058, 24.76], [6.052, 2.806, 24.754], [2.263, 6.794, 21.2], [9.682, 3.832, 20.392], [4.299, 8.098, 22.805], [1.17, 9.866, 20.075], [4.3, 2.848, 22.801], [9.549, 2.805, 24.76], [0.802, 10.823, 23.0], [2.552, 1.437, 23.286], [0.799, 8.1, 22.81], [-0.058, 7.692, 18.368], [7.769, 2.804, 20.684], [7.804, 9.35, 24.391], [1.286, 6.532, 17.616], [2.551, 10.499, 24.813], [0.799, 2.85, 22.803], [4.301, 4.098, 24.386], [9.554, 10.497, 24.816], [9.55, 8.055, 24.769], [6.572, 8.974, 15.101], [9.552, 6.688, 23.294], [0.877, 4.766, 20.974], [0.801, 4.101, 24.389], [6.054, 1.435, 23.285], [2.551, 6.689, 23.293], [-0.31, 3.264, 18.381], [8.542, 2.103, 18.92], [2.905, 1.454, 21.176], [6.145, 1.641, 21.14], [4.028, 7.594, 20.402], [10.242, 4.128, 15.337], [4.282, 2.92, 20.634], [6.052, 5.247, 24.814], [5.924, 6.978, 21.12], [7.951, 10.416, 15.448], [4.102, 9.468, 19.967], [7.988, 7.558, 15.4], [9.552, 5.246, 24.817], [0.545, 7.968, 20.378], [2.551, 5.247, 24.816], [0.447, 5.908, 15.763], [7.171, 9.326, 20.966], [2.88, 1.951, 16.43], [8.631, 4.98, 14.307], [3.11, 7.28, 14.2], [9.734, 9.343, 16.372], [0.618, 9.311, 12.266], [-0.497, 6.407, 21.12], [8.758, 10.189, 18.088], [9.323, 3.486, 11.213], [9.693, 6.911, 13.918], [7.028, 0.992, 17.236], [6.918, 6.044, 19.392], [7.145, 5.381, 15.852], [1.701, 1.176, 12.972], [2.933, 10.107, 17.531]]}, "run_times": ["melt and quench of 2 cells with the learned potential PET-MAD, 64 runs (160 atoms): 1,930 to 5,071 s each on 4 vCPUs (AMD EPYC, Intel Xeon).", "r²SCAN relaxation, 128 runs (160 atoms): 90 to 915 s each on 16 vCPUs (AMD EPYC, Intel Xeon).", "HSE06 single point, 4 runs (160 atoms): 415 to 471 s each on 16 vCPUs (AMD EPYC)."]}